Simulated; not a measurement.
{"formula": "Ti3CrRu4", "space_group": "P4/mmm", "property": "Mössbauer parameters", "of": {"nucleus": "99Ru"}, "method": {"name": "r²SCAN", "program": "dft", "known_error": "In our tests its isomer shifts missed 11 measured ones by 0.06 mm/s on average, of a range of 1.9."}, "notes": ["The parameters are for atoms at rest. Velocities are for the γ ray of 89.4 keV. The coupling is eQVzz, for the excited level's tabulated quadrupole moment Q of +231 mb (Stone, IAEA, INDC(NDS)-0833, 2021). A site's number counts its element's sites in the structure's order.", "The hyperfine field rests on the calculated magnetic order, leaves out its orbital and dipolar parts, which can be as large, and isn't given as a value. In our tests on two oxides, with parallel spins, it was 0.9 and 2.9 times the measured one.", "The isomer shift is against Ru metal, from the density at the nucleus by a straight line that is fitted to the measured shifts of 11 sites. Four of those are complex ions, which we calculated in salts of our own choice. We haven't compared this nucleus's calculated couplings with measured ones.", "The gradients are those of the magnetic state, whose order, uneven filling of the orbitals or slight distortion can give a site a gradient or an asymmetry that the structure's symmetry forbids.", "Where the asymmetry is near 1, the signs and Vzz's axis say little.", "The remaining notes are on the crystal's structure and ground state.", "r²SCAN puts the magnetic metals Cr, Fe and Co too low in energy beside many of their compounds, so one that has been made can seem unstable, most of all where that element is among its competing phases.", "r²SCAN can give a metal moments that are too large, or that the real one lacks, and can choose the wrong order."], "structure": {"cell": {"a": 3.06, "c": 12.12}, "sites": [["Ti", "1a", 0, 0, 0], ["Ti", "2g", 0, 0, 0.2542], ["Cr", "1b", 0, 0, 0.5], ["Ru", "2h", 0.5, 0.5, 0.1264], ["Ru", "2h", 0.5, 0.5, 0.3769]], "relaxed_in": "r²SCAN", "starting_structure": "a calculated one from the Alexandria database"}, "values": {"sites": {"Ru1": {"isomer_shift_mm_per_s": 0.03, "quadrupole_coupling_mm_per_s": -0.05, "Vzz_1e21_V_per_m2": -0.61, "asymmetry": 0.83, "Vzz_axis": "at right angles to c", "contact_hyperfine_field_T": null}, "Ru2": {"isomer_shift_mm_per_s": -0.01, "quadrupole_coupling_mm_per_s": -0.17, "Vzz_1e21_V_per_m2": -2.14, "asymmetry": 0.27, "Vzz_axis": "along c", "contact_hyperfine_field_T": null}}, "mean_isomer_shift_mm_per_s": 0.01}, "ground_state": {"method": "r²SCAN", "program": "dft", "energy_above_hull_meV_per_atom": 51, "magnetic_order": "antiferromagnetic"}, "notes_on_the_results": {"notes": ["At Ru1, a coarser mesh of k-points changes the quadrupole coupling by 0.01 mm/s.", "At Ru1 the calculation gives a contact hyperfine field of zero.", "At Ru2 the calculation gives a contact hyperfine field of zero.", "By Löwdin's projections, Ru1's d orbitals hold 7.42 electrons, and dxy + dx²−y² − (dxz + dyz)/2 − dz² is −0.01, with z along the axis of Vzz; Ru2's d orbitals hold 7.42 electrons, and dxy + dx²−y² − (dxz + dyz)/2 − dz² is −0.02, with z along the axis of Vzz. These counts move charge from anions to cations, so they compare only between sites with like neighbours, and to about 0.03 electron. A positive imbalance makes Vzz more positive, but uneven p orbitals, which aren't counted, often outweigh it."]}, "run_times": {"this_property": ["r²SCAN single point with electric field gradients, 2 runs (16 atoms, spin-polarised): 1.7 min (352 k-points) and 3.8 min (832 k-points) on 16 vCPUs (Intel Xeon).", "r²SCAN single point (16 atoms, 512 k-points, spin-polarised): 50 s on 16 vCPUs (AMD EPYC).", "Together these used 1.7 vCPU-hours."]}}